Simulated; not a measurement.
{"formula": "CuCd2F6", "space_group": "P4_2/mnm", "property": "magnetic ground state among collinear orders", "method": {"name": "r²SCAN+U (U = 3 eV on Cu)", "program": "dft", "known_error": "It can choose the wrong order, or give one to a crystal that really has none, and on three antiferromagnets of divalent Cu in our tests, r²SCAN with a U made the strongest coupling 1.3 to 1.9 times the measured one. Its competing phases and elements may have used any of our builds. Put on one zero, their energies agreed within 0.13 meV per atom in nine of ten, but about one magnetic run in fifty ended in another state."}, "notes": ["The moments are spins alone, and a site's is that within a sphere whose radius is about 0.4 of its atom's shortest bond.", "A label such as F1 counts that element's sites, in the structure's order.", "In our tests on five chlorides and bromides, the gap in r²SCAN with a U was up to 1.5 eV too narrow. We have tested no fluoride, whose gap may be several eV too narrow."], "caution": "Some of these results are doubtful; see the notes after them.", "values": {"magnetic_order": "antiferromagnetic", "kind_of_order_is_decided_in_this_method": true, "net_moment_μB_per_formula_unit": 0.0, "site_moments_μB": {"Cu": [0.83, -0.83], "F1": [0.04, -0.04]}, "list_of_orders": [{"order": "the ground state's order (spins opposed in half of the Cu–Cu pairs at 4.91 Å and half at 6.20 Å)", "energy_meV_per_magnetic_atom": -0.9}, {"order": "spins opposed in all of the Cu–Cu pairs at 4.91 Å and half at 6.20 Å", "energy_meV_per_magnetic_atom": -0.6}, {"order": "parallel spins", "energy_meV_per_magnetic_atom": 0}, {"order": "spins opposed in none of the Cu–Cu pairs at 4.91 Å and half at 6.20 Å", "energy_meV_per_magnetic_atom": 0.0}]}, "structure": {"cell": {"a": 4.907, "c": 10.287}, "sites": [["Cu", "2a", 0, 0, 0], ["Cd", "4e", 0, 0, 0.3347], ["F", "4f", 0.2777, 0.2777, 0], ["F", "8j", 0.3111, 0.3111, 0.3425]], "relaxed_in": "r²SCAN+U (U = 3 eV on Cu)", "starting_structure": "a calculated one from the Alexandria database"}, "ground_state": {"method": "r²SCAN+U", "program": "dft", "energy_above_hull_meV_per_atom": 57}, "notes_on_the_results": {"notes": ["By their coarse meshes of k-points, the list's energies can be several meV off.", "The lowest orders that were compared lie within 1 meV per magnetic atom of each other, so in this method the crystal would order only below about 10 K, if at all, unless other pairs of spins couple more strongly.", "Spins are opposed in half of the Cu–Cu pairs at 4.91 Å and in half at 6.20 Å. The spins form (100) layers 2.5 Å apart, two up and two down.", "This is the lowest state found from six collinear starts. The list's distances and energies, per Cu, are from rougher runs with fewer k-points, on the structure relaxed from parallel spins. With the full k-points, and relaxed only where that promised a gain, this state lies 0.9 meV per Cu below parallel spins. Relaxing this order promised next to no gain, so its structure is the one to which the parallel start relaxed. The list leaves out further states, from 0.0 up.", "The electrons with a U may settle in several states, and this is the lowest that a search found in this cell."]}}